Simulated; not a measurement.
{"formula": "As2Se3", "space_group": "C2/m", "property": "a dopant's or impurity's charge states, levels and formation energy", "of": {"defect": "interstitial Li"}, "series": ["Guests between the atoms in As2Se3 (C2/m)", "Li between the atoms in different crystals"], "results": {"r²SCAN+rVV10": {"method": {"name": "r²SCAN+rVV10 supercell at one k-point, searched from several starting structures in PBEsol, with more supplied afterwards, corrected for its size, and set against HSE06's band edges, with the energies of the states that are stable or nearly so from a larger supercell of 100 atoms at four k-points", "program": "VASP 6.6.1 for the supercells and the alignment of the band edges, and our DFT code for the host's permittivities, gap in HSE06 and competing phases, with our own scripts for the search, the relaxations and the size correction", "known_error": "As it's run here, against 10 measured levels of interstitials (all in Si or Ge), this method was 0.08 eV off on average, or 7% of the gap (18% at worst), where guessing mid-gap is 27% off. Any that it didn't find in the gap (2) count as at its edge. That passed our mark. For impurities of all sorts it missed our pass mark in Ge, since it lacked over a fifth of the levels and it often mistook the change from one guest to another: 29 levels were 24% of the gap off on average, and mostly too high. The tests of the method as it's run here weren't blind: the calculation, and our rules for which values count, were refined after results on those cases had been seen, though nothing was fitted to them. Formation energies were checked only for 8 interstitial 3d metals in Si, and were 0.43 eV (16%) from measured ones on average, and mostly too low.", "formation_energies": "They are VASP's, all raised by 0.01 eV, which is our DFT code's difference from it on single points at a charge of +1, each with its own elements. That is because VASP's PAW files here are lighter."}, "values": {"host_band_gap_in_HSE06_eV": 1.06, "stable_charges": [1], "further_charges_may_be_stable": true, "transition_levels": [], "formation_energy_with_fermi_level_at_valence_band_top_eV": {"+1": -0.03}, "formation_energy_with_fermi_level_in_mid_gap_eV": 0.5, "growth_for_these_energies": {"favours_the_defect": "most", "chemical_potentials_from_elements_at_0_K_eV": {"Li": -2.15}, "in_equilibrium_with": ["elemental As", "solid LiAsSe₂ from the Materials Project"]}}, "bader_charges": {"method": "Bader's partition of r²SCAN+rVV10's density in our DFT code, on VASP's structures and spins, in units of e. They are usually much smaller than formal charges.", "by_the_cell's_charge": {"+1": {"guest": 0.89, "nearest_neighbours": [{"element": "As", "count": 2, "mean_charge": 0.63, "in_the_perfect_crystal": 0.66}, {"element": "Se", "count": 6, "mean_charge": -0.5, "in_the_perfect_crystal": -0.39}]}, "−3": {"guest": 0.88, "nearest_neighbours": [{"element": "Se", "count": 6, "mean_charge": -0.58, "in_the_perfect_crystal": -0.4}]}}}, "second_code": {"method": "Our DFT code repeated the stable states in r²SCAN+rVV10 as single points on VASP's structures and spins, with its own PAW files and its own energies of the elements. It then searched each for a lower electronic state, with the spin free and the atoms held. The structures, the band edges, any change in a larger supercell and any hydrogen-like estimate are taken from the first calculation, so those aren't checked.", "formation_energy_from_the_elements_in_mid_gap": {"VASP_eV": -1.66, "dft_eV": -1.65, "difference_as_percent": 0.3}, "search_by_charge": {"+1": "It found no state more than 0.05 eV lower.", "−3": "It found no state more than 0.05 eV lower."}}}, "HSE06": {"method": {"name": "HSE06 supercell at one k-point, with the atoms relaxed from where r²SCAN+rVV10 left them after a search in PBEsol, and from the structures that were supplied afterwards, and corrected for its size, with r²SCAN+rVV10's changes of energy in a larger supercell of 100 atoms at four k-points", "program": "Our DFT code, after the semilocal runs in VASP 6.6.1, with our own scripts for the search, the relaxations and the size correction", "known_error": "As it's run here, against 9 measured levels of interstitials (all in Si or Ge), this method was 0.13 eV off on average, or 12% of the gap (28% at worst), where guessing mid-gap is 26% off. Any that it didn't find in the gap (2) count as at its edge. That missed our pass mark, since it lacked over a fifth of the levels. It gave no value for 1 more. For impurities of all sorts it missed our pass mark in Ge, since it lacked over a fifth of the levels and it often mistook the change from one guest to another: 30 levels were 24% of the gap off on average, and mostly too high. The tests of the method as it's run here weren't blind: the calculation, and our rules for which values count, were refined after results on those cases had been seen, though nothing was fitted to them."}, "values": {"host_band_gap_eV": 1.02, "stable_charges": [1], "further_charges_may_be_stable": true, "transition_levels": []}}, "DD-RSH-CAM": {"method": {"name": "DD-RSH-CAM supercell at one k-point, with the atoms relaxed from where r²SCAN+rVV10 left them after a search in PBEsol, and from the structures that were supplied afterwards, and corrected for its size, with r²SCAN+rVV10's changes of energy in a larger supercell of 100 atoms at four k-points", "program": "Our DFT code, after the semilocal runs in VASP 6.6.1, with our own scripts for the search, the relaxations and the size correction", "known_error": "As it's run here, against 9 measured levels of interstitials (all in Si or Ge), this method was 0.23 eV off on average, or 20% of the gap (54% at worst), and mostly too high, where guessing mid-gap is 26% off. Any that it didn't find in the gap (2) count as at its edge. That missed our pass mark, since it lacked over a fifth of the levels. It gave no value for 1 more. For impurities of all sorts it missed our pass mark in Ge, since it lacked over a fifth of the levels and it often mistook the change from one guest to another: 30 levels were 23% of the gap off on average, and mostly too high. The tests of the method as it's run here weren't blind: the calculation, and our rules for which values count, were refined after results on those cases had been seen, though nothing was fitted to them."}, "values": {"host_band_gap_eV": 0.94, "stable_charges": [1], "further_charges_may_be_stable": true, "transition_levels": []}}}, "agreement": "The functionals r²SCAN+rVV10, HSE06 and DD-RSH-CAM agree that this defect can turn positive (a donor level), and that it is stable at a charge of +1. A level counts here however deep it is, and needn't dope the crystal. Further charges may be stable in each. These results aren't independent: they share the structures that were supplied, the hybrids otherwise start from r²SCAN+rVV10's structures and spins, or from each other's, and try no other charge, and r²SCAN+rVV10 takes HSE06's band edges.", "formation_energy_from_the_elements_in_mid_gap": {"about": "The guest comes from its element at 0 K, and any atom that it replaces returns to its own, so no compound limits their chemical potentials. The Fermi level is in the middle of HSE06's gap, and each method has its own lowest charge there. The elements have r²SCAN's structures and magnetic orders in each method, but for weak moments and moves worth under 0.05 eV, and any change that r²SCAN found in a larger supercell is added in each. Unless it's noted otherwise, the r²SCAN and rev-vdW-DF2 values are VASP's, shifted by our DFT code's difference from it on single points in r²SCAN. The HSE06 value comes from the same code and supercells as its levels, with no dispersion forces. The rev-vdW-DF2 value comes from single points in VASP on r²SCAN's structures and spins, at each charge within 0.5 eV of the lowest in r²SCAN. HSE06's and rev-vdW-DF2's formation energies haven't been checked against measurements.", "r²SCAN+rVV10": {"program": "VASP, shifted towards our DFT code", "charge": 1, "energy_eV": -1.65}, "HSE06": {"program": "our DFT code", "charge": 1, "energy_eV": -1.62, "by_charge_with_fermi_level_at_valence_band_top_eV": {"+1": -2.13}}, "rev-vdW-DF2": {"program": "VASP, shifted towards our DFT code", "charge": 1, "energy_eV": -1.6}, "agreement": {"on_the_sign": "they agree", "spread_eV": 0.05, "spread_as_percent_of_the_mean_size": 3}}, "explaining_quantities": {"about": "These are for the first supercell, and the charges that came out stable, except those whose energy is only an estimate. Each functional relaxes from the last one's structure, and stops once it's predicted to gain under 8 meV more (16 in r²SCAN, after its first step), so distances may be a few hundredths of an Å off its own minimum, or still the last one's. One k-point can split bonds that should be equal, by as much as 6% for a soft centre in a narrow gap, and so a splitting of that size doesn't show a real distortion. A guest's move off its site may be false too. Orbitals are Kohn–Sham ones at the supercell's one k-point, which misses the band edges, and count from that functional's own valence-band top with no correction for the cell's charge, so they aren't transition levels. The nearest atoms needn't all be bonded.", "host_band_edges_on_r²SCAN+rVV10's_structure_with_the_mean_potentials_aligned": {"r²SCAN+rVV10": {"valence_band_top_eV": 0.0, "conduction_band_bottom_eV": 0.74}, "HSE06": {"valence_band_top_eV": -0.15, "conduction_band_bottom_eV": 0.91}}, "host_static_permittivity_in_r²SCAN_principal_values": [13.2, 77.5, 100.7], "r²SCAN+rVV10": {"moments_and_shares": "within VASP's atomic spheres", "by_charge": {"+1": {"nearest_atoms_Å": {"Se": [2.67, 2.67, 2.68, 2.68, 2.72, 2.79], "As": [3.12, 3.16]}, "largest_move_of_a_host_atom_Å": 0.15, "the_cell's_moment_μB": 0, "highest_filled_orbital": {"eV": -0.13, "percent_on_the_guest": 0}, "lowest_empty_orbital": {"eV": 1.01, "percent_on_the_guest": 0}}, "-3": {"is_settled": false, "nearest_atoms_Å": {"Se": [2.49, 2.56, 2.68, 2.69, 2.96, 3.02]}, "largest_move_of_a_host_atom_Å": 4.69, "the_cell's_moment_μB": 0, "highest_filled_orbital": {"eV": -0.01, "percent_on_the_guest": 0}, "lowest_empty_orbital": {"eV": 1.29, "percent_on_the_guest": 0}}}}, "HSE06": {"moments_and_shares": "Hirshfeld's and Voronoi's, in our DFT code", "by_charge": {"+1": {"nearest_atoms_Å": {"Se": [2.68, 2.68, 2.68, 2.68, 2.73, 2.79], "As": [3.14, 3.17]}, "largest_move_of_a_host_atom_Å": 0.15, "the_cell's_moment_μB": 0, "highest_filled_orbital": {"eV": -0.15, "percent_on_the_guest": 0}, "lowest_empty_orbital": {"eV": 1.36, "percent_on_the_guest": 0}}, "-3": {"is_settled": false, "nearest_atoms_Å": {"Se": [2.48, 2.57, 2.66, 2.69, 2.93, 3.04]}, "largest_move_of_a_host_atom_Å": 4.7, "the_cell's_moment_μB": 0, "highest_filled_orbital": {"eV": -0.08, "percent_on_the_guest": 1}, "lowest_empty_orbital": {"eV": 1.64, "percent_on_the_guest": 1}}}}, "DD-RSH-CAM": {"moments_and_shares": "Hirshfeld's and Voronoi's, in our DFT code", "by_charge": {"+1": {"nearest_atoms_Å": {"Se": [2.67, 2.68, 2.68, 2.68, 2.73, 2.79], "As": [3.13, 3.17]}, "largest_move_of_a_host_atom_Å": 0.15, "the_cell's_moment_μB": 0, "highest_filled_orbital": {"eV": -0.14, "percent_on_the_guest": 0}, "lowest_empty_orbital": {"eV": 1.27, "percent_on_the_guest": 0}}, "-3": {"is_settled": false, "nearest_atoms_Å": {"Se": [2.48, 2.57, 2.66, 2.68, 2.95, 3.04]}, "largest_move_of_a_host_atom_Å": 4.7, "the_cell's_moment_μB": 0, "highest_filled_orbital": {"eV": -0.06, "percent_on_the_guest": 1}, "lowest_empty_orbital": {"eV": 1.53, "percent_on_the_guest": 1}}}}}, "structure": {"host": {"relaxed_in": "r²SCAN+rVV10", "relaxed_by": "our DFT code", "cell": {"a": 13.681, "b": 3.733, "c": 9.505, "beta": 94.74}, "sites": [["As", "4i", 0.1153, 0, 0.4327], ["As", "4i", 0.2954, 0, 0.8623], ["Se", "4i", 0.131, 0, 0.966], ["Se", "4i", 0.2728, 0, 0.3345], ["Se", "4i", 0.4666, 0, 0.7111]], "starting_structure": "a measured one from the Crystallography Open Database"}, "defect_in_r²SCAN+rVV10": {"supercell_vectors_Å": [[-0.808, 0.0, 9.471], [6.841, -9.333, 0.016], [6.841, 9.333, 0.016]], "the_16_nearest_atoms_from_the_guest_by_charge_Å": {"+1": [["Se", -1.88, -1.87, 0.27], ["Se", -1.88, 1.88, 0.27], ["Se", 1.87, -1.88, -0.36], ["Se", 1.87, 1.88, -0.36], ["Se", 0.22, 0.0, 2.71], ["Se", -0.23, 0.0, -2.78], ["As", 2.83, 0.0, 1.3], ["As", -2.83, 0.0, -1.39], ["Se", 0.23, 3.71, 2.64], ["Se", 0.23, -3.71, 2.65], ["As", 1.23, 1.88, 4.02], ["As", 1.23, -1.88, 4.02], ["Se", -0.24, 3.71, -2.73], ["Se", -0.24, -3.71, -2.74], ["Se", -3.45, 0.0, 3.14], ["As", -1.24, -1.87, -4.1]], "-3, not settled": [["Se", -2.18, -0.08, 1.2], ["Se", 1.55, 0.54, -1.97], ["Se", 1.08, -2.02, 1.39], ["Se", 1.18, 1.76, 1.65], ["Se", -1.42, 1.73, -1.94], ["Se", -1.15, -1.94, -2.02], ["As", -1.19, 1.63, 2.8], ["As", 3.3, -0.7, -0.73], ["As", -1.31, -1.88, 2.62], ["As", 0.35, 3.54, 0.31], ["As", 0.14, -3.81, 0.1], ["As", -3.38, -1.92, -1.12], ["Se", 2.34, -2.37, -2.3], ["Se", -1.96, 3.54, 1.08], ["As", -3.7, 1.67, -1.29], ["Se", -2.11, -3.81, 0.98]]}}}, "notes": {"on all the methods": ["Charges from +1 to −3 were calculated, in a supercell of 50 atoms whose images lie 9.5 Å apart. There, at one mean-value k-point, away from Γ, VASP relaxed 77 defect structures with PBEsol, and then, with r²SCAN+rVV10, the best at each charge that the defect held. A relaxation stops, often at its first step in the second functional, once it is predicted to gain under 4 meV more in the first or 8 meV in the second (16 after its first step), and that gain is counted. One that runs out of steps may have up to 50 meV left. The size correction (after Kumagai and Oba) uses a static permittivity of 13 to 101 by axis. Of the structures in PBEsol, 48 began from random places, at charges of +1 and −1. An earlier best structure at each such charge was also relaxed further in PBEsol, towards a tolerance of 0.2 meV. Where PBEsol left other forms near the best there, the lowest few were relaxed in r²SCAN+rVV10 too. Last, three in PBEsol began from the best structure of a nearby charge. That stage, with its finds carried to nearby charges, lowered the first supercell's own state by 0.26 eV at −1. Since the first supercell's size can decide between close structures, one more of them, at a charge of +1, was relaxed in r²SCAN+rVV10 in a larger one too. No clearly lower state came of that. After all that, two more structures were supplied, since other runs of ours suggested a lower state or a further stable charge. At −2 and −3 there were two that we had reached by relaxations, at this charge or others, from a starting structure with the guest in a host atom's place and that atom beside it. Each was relaxed in r²SCAN+rVV10 in the first supercell and, if it was sound there, in the larger one, which decides. At −3 it gave the only state that the defect holds by itself in r²SCAN+rVV10. At −2 it came to no usable end in r²SCAN+rVV10. This study's search in PBEsol hadn't reached −2 and −3. Each form that we had reached so was also tried in PBEsol at any nearby charge where it seemed promising, and only the best were supplied.", "But for what was supplied, only its likeliest places and some random ones were calculated, so a lower one may have been missed.", "A guest that takes a host atom's site, and leaves that atom between the others, can count as this defect too, but the search often misses such forms. The values aren't compared with those of the two as separate defects, which may cost less.", "At a charge of −3 it has in effect taken one As's site in the first supercell, so the atom without a site is the host's.", "Only the nearest neighbours are listed, so longer bonds may be left out.", "Every value leaves out spin–orbit coupling, which in r²SCAN+rVV10 hardly changes the host's gap.", "The host was relaxed with its symmetry kept. On a coarser k-mesh that both codes took, VASP's gap with the supercell's PAW files differs from our DFT code's in HSE06 by −0.013 eV (−1.2%), and in DD-RSH-CAM by +0.009 eV (+0.9%).", "DD-RSH-CAM's share of exact exchange comes from the electronic permittivity in r²SCAN, and wasn't made self-consistent. Fitted to the screening in the random-phase approximation on r²SCAN's bands, its inverse range is 1.22 Å⁻¹.", "The search can still miss a lower structure. In 91 settled defects of a random sample, twelve further random starting structures at each charge that they held lowered the least energy at some Fermi level by over 0.1 eV in 11, in r²SCAN's first supercell. The median of those falls was 0.4 eV (17% of the gap), and the largest 1.9 eV. Counting unstable charges too, 27 of 424 states fell by over 0.1 eV. This record's search had one more round than was tested there, and how often that still misses a structure wasn't measured.", "At a charge of −1, the search's last stage replaced its earlier state, for a gain of under 0.5 eV. That earlier state could still be the lower in a larger supercell or a hybrid.", "To scale any error here, 0.1 eV is 9.4% of this crystal's gap in HSE06. The tests and other runs of ours that the methods' notes cite mostly used earlier builds of the programs."], "on r²SCAN+rVV10": ["Aligned by the mean electrostatic potential, HSE06's valence-band top lies 0.15 eV below r²SCAN+rVV10's, and its conduction-band bottom 0.17 eV above r²SCAN+rVV10's, whose gap is 0.74 eV with the supercell's settings. Unless it is said below, a deep level stays put while those edges move, so its depth changes by that edge's shift.", "With r²SCAN+rVV10, VASP also relaxed the states that are stable or nearly so in a larger supercell, of 100 atoms whose images lie 13.7 Å apart, and corrected them likewise. That changed their energies by −0.02 eV at +1, −0.03 eV at 0, −0.12 eV at −1 and +0.34 eV at −3. In that cell they and the perfect crystal were last relaxed with four k-points in place of one, which by itself changed their energies by up to 0.06 eV. The results include those changes, while the structures are the first cell's. Any other charge takes the change of the nearest one that was repeated. Counting from the valence-band top, the first cell alone gave (+1/−3) unsettled at 0.72 eV.", "At a charge of +1, it has 6 Se at 2.67 to 2.79 Å and 2 As at 3.12 to 3.16 Å. At a charge of −3, it has 6 Se at 2.49 to 3.02 Å, and one As atom has moved 4.7 Å away from it.", "At a charge of −1 it or the atoms near it can rearrange, but the best such structure that was found misses being stable by 0.04 eV where it comes nearest: it has 6 Se at 2.67 to 2.86 Å and 1 As at 3.17 Å, and one As atom has moved 0.7 Å off its site.", "From its element at 0 K, whatever else that would form, it costs 2.15 eV less.", "At a charge of −3 the defect has more electrons than its kind usually holds. The extra electrons may be trapped on the host's atoms beside it, and no run shows whether they would be lower if trapped far away. The study stops at a charge of −3, though the defect may have room for more electrons. So a level may be missing, and the formation energy too high where the Fermi level is high.", "These further numbers aren't settled. By r²SCAN+rVV10's own states, at +1, 0, −1 and −3, (+1/−3) lies 0.25 eV below the conduction-band bottom. With a calculated band mass of 0.57 free-electron masses, a hydrogen-like model would bind the hole at a charge of −2 by roughly 0.032 eV.", "A charge more negative than 0 would be unusual for this defect, and isn't counted. Whether a charge more negative than +1 is stable isn't known, since that turns on an energy that this method can't give.", "These numbers aren't settled, and are only for information. With the Fermi level at the valence-band top, the formation energy came out at 1.64 eV at a charge of −1 and 3.23 eV at −3. Counted from the valence-band top, the runs put the level (+1/−3) at 0.81 eV.", "With the Fermi level less than 0.03 eV above the valence-band top its energy is below zero, so it would form until it had pushed the Fermi level back.", "The chemical potentials rest on energies at 0 K in r²SCAN+rVV10, by our DFT code, of the elements, the host and any competing phases, each relaxed within its symmetry and searched for lower magnetic states in small cells. Those phases were picked from lists of known and predicted crystals by earlier calculations and learned potentials' estimates, so one may have been missed. Unmeasured cells that seem to be only the host with a little of the guest weren't counted.", "By these energies, which may misrank them, this crystal lies at least 14 meV per atom above another form of its formula. Competing phases that are at least four fifths that formula were raised by as much for that part of their atoms, or that difference would count many times over."], "on HSE06": ["Our DFT code then relaxed the perfect cell and five of the defect's structures in HSE06, on the same lattice but without dispersion forces. The perfect cell's atoms moved by up to 0.03 Å, which gained 0.09 eV, and the defect's structures were given the same moves beforehand. The valence-band top and the gap of 1.02 eV are HSE06's by our DFT code for the crystal's own cell, whose atoms were relaxed likewise, but on a k-mesh and with its symmetry kept. That narrowed the gap by 0.04 eV.", "The study in r²SCAN has these doubts. A charge more negative than 0 would be unusual for this defect, and isn't counted. Whether a charge more negative than +1 is stable isn't known, since that turns on an energy that this method can't give. The hybrid started only from what was supplied, and from that study's structures, so a level beside a charge of −3 isn't settled here either.", "At each structure's end our DFT code searched for a lower electronic state, with the net spin free. The atoms were held in that search, so it can miss a state that is lower only once they have moved. For the states that count it found none more than 0.03 eV lower.", "Last, this hybrid relaxed the defect straight from each supplied structure. At −3 that gave the state that counts, whose gain on relaxing is from there. At −2 that came to no usable end.", "With r²SCAN+rVV10, VASP also relaxed the states that are stable or nearly so in a larger supercell, of 100 atoms whose images lie 13.7 Å apart, and corrected them likewise. That changed their energies by −0.02 eV at +1, −0.03 eV at 0, −0.12 eV at −1 and +0.34 eV at −3. In that cell they and the perfect crystal were last relaxed with four k-points in place of one, which by itself changed their energies by up to 0.06 eV. HSE06 wasn't run in that cell, and its energies at those charges are given the same changes. Any other charge takes the change of the nearest one that was repeated.", "As the Fermi level rises through the gap, the defect's charge seems to go from +1 to −3. (+1/−3) isn't settled: at a charge of −2, its hole might trap itself in so polar a crystal, and no distortion that would trap it was calculated. Whatever that state's energy, the charges −1 and −3 cross 0.73 eV above the valence-band top and 0.29 eV below the conduction-band bottom. The charge of +1 may not be stable at all, since the state at a charge of −2 may lie lower.", "Counting from the valence-band top, the study from r²SCAN+rVV10's energies, in HSE06's gap of 1.06 eV on r²SCAN's structure, has (+1/−3) unsettled at 0.81 eV. Not all of that study's levels are settled.", "At a charge of +1, it has 6 Se at 2.68 to 2.79 Å and 2 As at 3.14 to 3.17 Å. At a charge of −3, it has 5 Se at 2.48 to 2.93 Å, and one As atom has moved 4.7 Å away from it.", "At a charge of −1 it can rearrange, but the best such structure that was found misses being stable by 0.12 eV where it comes nearest: it has 6 Se at 2.67 to 2.88 Å and 1 As at 3.20 Å, and one As atom has moved 0.7 Å off its site.", "The defect's own relaxation in HSE06 gained 0.02 eV at +1, 0.05 eV at 0, 0.05 eV at −1 and 0.09 eV at −3.", "At a charge of −3 the defect has more electrons than its kind usually holds. The extra electrons may be trapped on the host's atoms beside it, and no run shows whether they would be lower if trapped far away. The study stops at a charge of −3, though the defect may have room for more electrons. So a level may be missing where the Fermi level is high.", "These further numbers aren't settled. By HSE06's own states, at +1, 0, −1 and −3, (+1/−3) lies 0.23 eV below the conduction-band bottom."], "on DD-RSH-CAM": ["Our DFT code then relaxed the perfect cell and five of the defect's structures in DD-RSH-CAM, on the same lattice but without dispersion forces. The perfect cell's atoms moved by up to 0.02 Å, which gained 0.05 eV, and the defect's structures were given the same moves beforehand. The valence-band top and the gap of 0.94 eV are DD-RSH-CAM's by our DFT code for the crystal's own cell, whose atoms were relaxed likewise, but on a k-mesh and with its symmetry kept. That narrowed the gap by 0.02 eV. DD-RSH-CAM's share of exact exchange falls from 100% at short range to 6% at long range, which is the inverse of the crystal's electronic permittivity, and is half way between at 0.4 Å.", "The study in r²SCAN has these doubts. A charge more negative than 0 would be unusual for this defect, and isn't counted. Whether a charge more negative than +1 is stable isn't known, since that turns on an energy that this method can't give. The hybrid started only from what was supplied, and from that study's structures, so a level beside a charge of −3 isn't settled here either.", "At each structure's end our DFT code searched for a lower electronic state, with the net spin free. The atoms were held in that search, so it can miss a state that is lower only once they have moved. For the states that count it found none more than 0.03 eV lower.", "Last, this hybrid relaxed the defect straight from each supplied structure. At −3 that gave the state that counts, whose gain on relaxing is from there. At −2 that came to no usable end.", "With r²SCAN+rVV10, VASP also relaxed the states that are stable or nearly so in a larger supercell, of 100 atoms whose images lie 13.7 Å apart, and corrected them likewise. That changed their energies by −0.02 eV at +1, −0.03 eV at 0, −0.12 eV at −1 and +0.34 eV at −3. In that cell they and the perfect crystal were last relaxed with four k-points in place of one, which by itself changed their energies by up to 0.06 eV. DD-RSH-CAM wasn't run in that cell, and its energies at those charges are given the same changes. Any other charge takes the change of the nearest one that was repeated.", "As the Fermi level rises through the gap, the defect's charge seems to go from +1 to −3. (+1/−3) isn't settled: at a charge of −2, its hole might trap itself in so polar a crystal, and no distortion that would trap it was calculated. Whatever that state's energy, the charges −1 and −3 cross 0.75 eV above the valence-band top and 0.19 eV below the conduction-band bottom. The charge of +1 may not be stable at all, since the state at a charge of −2 may lie lower.", "Counting from the valence-band top, the study from r²SCAN+rVV10's energies, in HSE06's gap of 1.1 eV, has (+1/−3) unsettled at 0.81 eV. Not all of that study's levels are settled.", "At a charge of +1, it has 6 Se at 2.67 to 2.79 Å and 2 As at 3.13 to 3.17 Å. At a charge of −3, it has 5 Se at 2.48 to 2.95 Å, and one As atom has moved 4.7 Å away from it.", "At a charge of −1 it can rearrange, but the best such structure that was found misses being stable by 0.07 eV where it comes nearest: it has 6 Se at 2.67 to 2.88 Å and 1 As at 3.19 Å, and one As atom has moved 0.7 Å off its site.", "The defect's own relaxation in DD-RSH-CAM gained 0.02 eV at +1, 0.03 eV at 0, 0.03 eV at −1 and 0.03 eV at −3.", "At a charge of −3 the defect has more electrons than its kind usually holds. The extra electrons may be trapped on the host's atoms beside it, and no run shows whether they would be lower if trapped far away. The study stops at a charge of −3, though the defect may have room for more electrons. So a level may be missing where the Fermi level is high.", "These further numbers aren't settled. By DD-RSH-CAM's own states, at +1, 0, −1 and −3, (+1/−3) lies 0.15 eV below the conduction-band bottom."]}, "run_times": ["HSE06 single point, with a search for lower states, in our DFT code (50 atoms): 281 s on 8 vCPUs (Intel Xeon).", "HSE06 relaxation, with a search for lower states, in our DFT code, 4 runs (50 to 51 atoms): 245 to 559 s each on 8 vCPUs (AMD EPYC, Intel Xeon).", "HSE06 band edges of the host in our DFT code (10 atoms): 22 s on 16 vCPUs (AMD EPYC).", "HSE06 relaxation of the host's own cell in our DFT code (10 atoms): 69 s on 8 vCPUs (AMD EPYC).", "HSE06 band edges of the host in our DFT code (10 atoms): 39 s on 8 vCPUs (AMD EPYC).", "DD-RSH-CAM single point, with a search for lower states, in our DFT code (50 atoms): 1,062 s on 8 vCPUs (Intel Xeon).", "DD-RSH-CAM relaxation, with a search for lower states, in our DFT code, 4 runs (50 to 51 atoms): 362 to 948 s each on 8 vCPUs (AMD EPYC, Intel Xeon).", "DD-RSH-CAM band edges of the host in our DFT code (10 atoms): 30 s on 16 vCPUs (AMD EPYC).", "DD-RSH-CAM relaxation of the host's own cell in our DFT code (10 atoms): 66 s on 8 vCPUs (AMD EPYC).", "DD-RSH-CAM band edges of the host in our DFT code (10 atoms): 181 s on 8 vCPUs (Intel Xeon).", "HSE06 relaxation, with a search for lower states, in our DFT code, 3 runs (50 to 51 atoms): 16 to 31 s each on one H100.", "DD-RSH-CAM relaxation, with a search for lower states, in our DFT code, 2 runs (51 atoms): 19 to 27 s each on one H100.", "HSE06 single point of a reference in our DFT code (1 atoms): 7 s on 8 vCPUs (AMD EPYC).", "r²SCAN+rVV10 single point, with a search for lower states, in our DFT code, 3 runs (50 to 51 atoms): 86 to 145 s each on 8 vCPUs (AMD EPYC 9755, Intel Xeon).", "r²SCAN+rVV10 single point of a reference in our DFT code (1 atoms): 7 s on 8 vCPUs (Intel Xeon)."]}